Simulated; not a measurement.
{"formula": "Fr3TeF8", "space_group": "I-42m", "property": "electric field gradients and quadrupole couplings", "method": {"name": "r²SCAN", "program": "dft", "known_error": "In our tests on 74 crystals, none a known magnet or with a U, 83 quadrupole couplings lay typically 10% from the measured ones, but small ones can be far off, and in four salts with nearly degenerate d orbitals Fe's Mössbauer splittings were mostly 1.6 to 3 times too large."}, "notes": ["The gradients are for atoms at rest. Vzz is the tensor's principal value of largest size. A site's number counts its element's sites in the structure's order.", "Spin–orbit coupling is left out, which can move the gradients at and beside Te. In our tests it moved some heavy elements' by next to nothing, and Bi's in Bi₂Se₃ by over half.", "We haven't compared a gradient at Fr1 and Fr2 with measurement, so the known error doesn't cover it.", "The gradients are those of the magnetic state, whose order, uneven filling of the orbitals or slight distortion can give a site a gradient or an asymmetry that the structure's symmetry forbids. Where it makes a site's atoms differ, the largest is given.", "The remaining notes are on the crystal's structure and ground state.", "Nearly all the compounds of Fr from which the hull is built are copies of like elements' compounds, so a missing competing phase is likelier than usual.", "r²SCAN can choose the wrong magnetic order, or give one to a crystal that really has none."], "caution": "The crystal's structure or ground state is in some doubt; see the notes after the results.", "values": {"sites": {"Fr1": {"Vzz_1e21_V_per_m2": -22.8, "asymmetry": 0.0}, "Fr2": {"Vzz_1e21_V_per_m2": 36.8, "asymmetry": 0.0}, "Te": {"Vzz_1e21_V_per_m2": -2.87, "asymmetry": 0.0}, "F1": {"Vzz_1e21_V_per_m2": 14.0, "asymmetry": 0.13, "Vzz_axis": "towards a neighbouring Te"}, "F2": {"Vzz_1e21_V_per_m2": 14.4, "asymmetry": 0.33, "Vzz_axis": "towards a neighbouring Te"}}}, "structure": {"cell": {"a": 7.368, "c": 9.295}, "sites": [["Fr", "2a", 0, 0, 0], ["Fr", "4d", 0, 0.5, 0.25], ["Te", "2b", 0, 0, 0.5], ["F", "8i", 0.118, 0.118, 0.3165], ["F", "8i", 0.1903, 0.1903, 0.5643]], "relaxed_in": "r²SCAN", "starting_structure": "a guess, made by putting other elements into another crystal's structure, with its cell estimated from like compounds, by learned potentials and a fit to DFT's volumes"}, "ground_state": {"method": "r²SCAN", "program": "dft", "energy_above_hull_meV_per_atom": 14, "magnetic_order": "antiferromagnetic"}, "notes_on_the_results": {"notes": ["By Löwdin's projections, F1's p orbital along the axis of Vzz holds 1.74 electrons, and the two across it 1.96 each on average; F2's p orbital along the axis of Vzz holds 1.73 electrons, and the two across it 1.96 each on average. These counts move charge from anions to cations, so they compare only between sites with like neighbours, and to about 0.03 electron. In our tests such counts followed large changes of a gradient, but not always those of about 10%.", "The remaining notes are on the crystal's structure and ground state.", "In r²SCAN, a gap as narrow as this crystal's is often half the real one, or less.", "By the formula's charges, its Te has a partly filled s shell, so in the real crystal those ions may split into two valences, and have no moments. In our tests the lowest forms of BaBiO₃, SrBiO₃ and BiO₂ had two Bi sites and no moments."]}, "run_times": {"this_property": ["r²SCAN single point with electric field gradients (24 atoms, 192 k-points, spin-polarised): 3.6 min on 16 vCPUs (Intel Xeon).", "r²SCAN single point (24 atoms, 192 k-points, spin-polarised): 54 s on 16 vCPUs (AMD EPYC).", "Together these used 71 vCPU-minutes."]}}